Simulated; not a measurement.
{"formula": "Ba3Pd2", "space_group": "R-3c", "property": "relaxed structure and formation energy", "method": {"name": "r²SCAN", "program": "dft", "known_error": "On alloys and other crystals with few anions or none in our tests, it missed measured formation enthalpies by 0.05 eV per atom and volumes by 1.5% on average. Its competing phases and elements may have used any of our builds. Put on one zero, their energies agreed within 0.13 meV per atom in nine of ten, but about one magnetic run in fifty ended in another state."}, "notes": ["A learned potential took the relaxation's first steps, and DFT finished it. No distortion of lower symmetry was looked for, except any that an order of spins or orbitals brings, so the crystal may be unstable against one.", "The hull is built from a list of measured and predicted phases of these elements, in the same method. Most of those were relaxed by a learned potential and then loosely by DFT, which in a few left the potential's cell as it was.", "In our tests the cohesive energies of 22 transition metals missed by 0.4 eV per atom on average, and a compound carries its elements' errors in proportion.", "The states at the Fermi level are averaged over about 0.1 eV.", "The formation energy is relative to bcc Ba and fcc Pd (ferromagnetic in r²SCAN, unlike the real metal; the moments lower that metal by about 10 meV per Pd atom)."], "caution": "Some of these results are doubtful; see the notes after them.", "structure": {"cell": {"a": 7.861, "c": 22.466}, "sites": [["Ba", "18e", 0.3222, 0, 0.25], ["Pd", "12c", 0, 0, 0.1633]], "relaxed_in": "r²SCAN", "before_relaxation": {"source": "a calculated one from the Alexandria database", "space_group": "R-3c", "cell": {"a": 7.948, "c": 22.584}, "sites": [["Ba", "18e", 0.3227, 0, 0.25], ["Pd", "12c", 0, 0, 0.1635]]}}, "values": {"formation_energy_eV_per_atom": -0.466, "energy_above_hull_meV_per_atom": 41, "cohesive_energy_eV_per_atom": 3.33, "band_gap_eV": 0.0, "states_at_fermi_level_per_eV_per_atom": 0.51, "unenhanced_sommerfeld_coefficient_mJ_per_K2_per_mol_of_atoms": 1.19, "density_g_per_cm3": 5.18, "volume_Å3_per_atom": 40.08, "magnetic_order": "ferromagnetic", "kind_of_order_is_decided_in_this_method": false, "net_moment_μB_per_formula_unit": 0.19, "dimensions_of_bonding": 3, "is_polar": false, "nearest_neighbours_Å": {"Ba–Pd": 3.2}, "neighbours": {"Ba": "4 Pd (2 at 3.20 and 2 at 3.21 Å)", "Pd": "6 Ba (3 at 3.20 and 3 at 3.21 Å) [octahedron]"}, "shortest_distances_of_other_pairs_Å": {"Pd–Pd": 3.9}, "lowest_mixture_of_other_formulas": [{"formula": "Ba2Pd", "space_group": "R3m", "share_of_atoms": 0.6, "formation_energy_eV_per_atom": -0.452, "structure_is_from": "OQMD"}, {"formula": "BaPd", "space_group": "P6_3/mmc", "share_of_atoms": 0.4, "formation_energy_eV_per_atom": -0.589, "structure_is_from": "the Materials Project"}], "energy_above_that_mixture_meV_per_atom": 41}, "notes_on_the_results": {"notes": ["Another structure of this formula, one built by analogy with a form of Ca₃Pd₂, in space group R-3, lies 34 meV per atom below the crystal. That structure has a formation energy of −0.500 eV per atom and 35.5 Å³ per atom, and is listed with 15 atoms in its primitive cell. On its own mesh of k-points, that structure's gap is zero in r²SCAN.", "The magnetic order is undecided, since no order with opposed spins was tried. DFT often gives a metal weak moments that the real one lacks, so this one's may not be real."]}, "run_times": {"relaxation_and_ground_state": ["The learned potential PET-MAD, first guess at the structure, which DFT may not use (10 atoms): 12 s on 4 vCPUs (AMD EPYC).", "r²SCAN single point, 4 runs (10 atoms): from 10 s (108 k-points, light settings) to 25 s (108 k-points, spin-polarised, light settings) on 4 vCPUs (Intel Xeon), summing to 74 s.", "r²SCAN relaxation, 3 runs (10 atoms): from 12 s (245 k-points, 3 steps) to 25 s (100 k-points, spin-polarised, 6 steps) on 16 vCPUs, summing to 59 s.", "r²SCAN single point with band energies (10 atoms, 245 k-points, bands at 90 k-points, spin-polarised): 30 s on 16 vCPUs (AMD EPYC).", "Together these used 29 vCPU-minutes."]}}